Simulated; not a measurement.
{"formula": "Nb5GaSn2", "space_group": "I4/mcm", "property": "Mössbauer parameters", "of": {"nucleus": "119Sn"}, "method": {"name": "r²SCAN", "program": "dft", "known_error": "In our tests its isomer shifts missed 27 measured ones by 0.12 mm/s on average, and its splittings were typically a quarter off, and too large for tin(II)."}, "notes": ["The parameters are for atoms at rest. Velocities are for the γ ray of 23.87 keV. The splitting has the sign of eQVzz, for the excited level's tabulated quadrupole moment Q of −132 mb (Stone, IAEA, INDC(NDS)-0833, 2021).", "The isomer shift is against CaSnO₃ or SnO₂, from the density at the nucleus by a straight line that is fitted to the measured shifts of 27 sites. How well it ranks similar crystals hasn't been tested.", "Spin–orbit coupling is left out, which can move the gradients at and beside Sn. In our tests it moved some heavy elements' by next to nothing, and Bi's in Bi₂Se₃ by over half."], "values": {"sites": {"Sn": {"isomer_shift_mm_per_s": 1.55, "quadrupole_splitting_mm_per_s": -0.87, "Vzz_1e21_V_per_m2": 10.5, "asymmetry": 0.09, "Vzz_axis": "along c"}}}, "structure": {"cell": {"a": 10.675, "c": 5.154}, "sites": [["Nb", "4b", 0, 0.5, 0.25], ["Nb", "16k", 0.0711, 0.217, 0], ["Ga", "4a", 0, 0, 0.25], ["Sn", "8h", 0.1685, 0.6685, 0]], "relaxed_in": "r²SCAN", "starting_structure": "a measured one from the Crystallography Open Database"}, "ground_state": {"method": "r²SCAN", "program": "dft", "energy_above_hull_meV_per_atom": 0, "magnetic_order": "none"}, "notes_on_the_results": {"notes": ["By Löwdin's projections, Sn's valence shell holds 1.21 s and 2.96 p electrons, of which the p orbital along the axis of Vzz holds 0.95 electrons, and the two across it 1.01 each on average. These counts move charge from anions to cations, so they compare only between sites with like neighbours, and to about 0.03 electron. In our tests an imbalance of under 0.2 electron followed the gradient poorly. In a few test crystals an s electron was worth about +3.6 mm/s of shift, and a p electron −0.4."]}, "run_times": {"this_property": ["r²SCAN single point with electric field gradients (16 atoms, 648 k-points): 15 s on 16 vCPUs (AMD EPYC).", "r²SCAN single point with electric field gradients (16 atoms, 320 k-points): 21 s on 4 vCPUs (AMD EPYC).", "r²SCAN single point (16 atoms, 320 k-points): 39 s on 4 vCPUs (AMD EPYC).", "Together these used 8.0 vCPU-minutes."]}}